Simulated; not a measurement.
{"formula": "LiAlSi2O6", "space_group": "C2/c", "property": "point defect", "of": {"defect": "O vacancy", "site": ["O", "8f", 0.1348, 0.2673, 0.6997]}, "method": {"name": "DD-RSH-CAM supercell at one k-point, with the atoms held where r²SCAN left them after a search in PBEsol, and corrected for its size", "program": "VASP 6.6.1, with our DFT code for the band gap and the permittivities, and pydefect 0.10.1 for the correction", "known_error": "Seven anion vacancies' levels were 0.2 eV from measured ones on average."}, "notes": ["Only the nearest neighbours are listed, so longer bonds may be left out.", "In our tests on nine oxides of Zn, Cd or main-group metals, DD-RSH-CAM's gap was always wider than the measured one, by 0.7 eV on average. So this gap may be too wide, and levels may lie nearer one edge or both than is given.", "The remaining notes are on the crystal's structure and ground state.", "The gap in r²SCAN is typically 20 to 30% too narrow, by our tests."], "caution": "Some of these results are doubtful; see the notes after them.", "structure": {"cell": {"a": 9.495, "b": 8.388, "c": 5.221, "beta": 110.42}, "sites": [["Li", "4e", 0, 0.2284, 0.25], ["Al", "4e", 0, 0.5929, 0.25], ["Si", "8f", 0.2061, 0.0937, 0.7416], ["O", "8f", 0.1095, 0.4171, 0.1416], ["O", "8f", 0.1348, 0.2673, 0.6997], ["O", "8f", 0.1441, 0.0158, 0.4367]], "relaxed_in": "r²SCAN", "starting_structure": "a measured one from the Crystallography Open Database"}, "values": {"host_band_gap_eV": 9.97, "stable_charges": [2, 0], "further_charges_may_be_stable": true, "transition_levels": [{"charges": "+2/0", "above_valence_band_eV": 5.67, "below_conduction_band_eV": 4.3}]}, "ground_state": {"method": "r²SCAN", "program": "our DFT code", "energy_above_hull_meV_per_atom": 7, "magnetic_order": "none"}, "notes_on_the_results": {"notes": ["Charges from +2 to 0 were calculated, in a supercell of 80 atoms whose images lie 9.5 Å apart. There, at one mean-value k-point, away from Γ, VASP relaxed ten defect structures with PBEsol, and then, with r²SCAN, the best at each charge that the defect held. A relaxation stops, often at its first step in the second functional, once it is predicted to gain under 4 meV more in the first or 8 meV in the second, and that gain is counted. One that runs out of steps may have up to 50 meV left. The size correction (after Kumagai and Oba) uses a static permittivity of 7.0 to 13.4 by axis. Of three sites it is on the one that is lowest at a charge of +2, by 0.35 and 1.14 eV in PBEsol. Its other charges were started only there, and on another site its levels may differ.", "VASP then ran DD-RSH-CAM on three of the defect's structures and on the perfect cell, with the atoms held. Those are the states that were stable in r²SCAN or might become so, and the hybrid hasn't tested any other charge. The valence-band top is the perfect cell's highest level, moved by r²SCAN's step from its k-point to the true top, and the gap of 10.0 eV is DD-RSH-CAM's by our DFT code. DD-RSH-CAM's share of exact exchange falls from 100% at short range to 36% at long range, which is the inverse of the crystal's electronic permittivity, and is half way between at 0.3 Å.", "As the Fermi level rises through the gap, the defect's charge goes from +2 to 0. (+2/0) lies 5.67 eV above the valence-band top and 4.30 eV below the conduction-band bottom. It takes more than one electron at once (negative U), and there the charge +1 lies 0.65 eV higher. No negative state was found to be stable in the gap.", "Counting from the valence-band top, the study from r²SCAN's energies, in HSE06's gap of 7.5 eV, has (+2/0) at 3.81 eV. That puts (+2/0) 3.73 eV below HSE06's conduction-band bottom.", "At a charge of +2, one Si atom nearby moves 1.0 Å away from the site, and then has 4 O at 1.59 to 1.71 Å. At a charge of 0, its nearest Si (at first 1.59 Å away) moves about 0.3 Å inwards, and its nearest Al (at first 1.82 Å away) moves about 0.05 Å inwards.", "No run was made at a negative charge, since the search stops where PBEsol shows no level of the defect's own for more electrons, so such a state isn't ruled out."]}, "run_times": {"this_property": ["Our DFT code, r²SCAN DFPT permittivity and Born charges with their ground state (20 atoms, 48 k-points, further k-points of its own for the field's response): 3 s on one H100 GPU.", "Our DFT code, RPA@r²SCAN dielectric matrix at one q-point with its ground state (20 atoms, 3 k-points, 813 empty bands, 150 eV screening cutoff): 11 s on 16 vCPUs (AMD EPYC).", "Our DFT code, DD-RSH-CAM single point (20 atoms, 30 k-points): 30 s on 16 vCPUs (AMD EPYC).", "Our DFT code, DD-RSH-CAM's screened stand-in single point with band energies (20 atoms, 30 k-points, bands at 1 k-point): 39 s on 16 vCPUs (AMD EPYC).", "Our DFT code, r²SCAN single point (20 atoms, 48 k-points): 7 s on 4 vCPUs (AMD EPYC).", "Our DFT code, HSE06 single point with band energies (20 atoms, 30 k-points, bands at 1 k-point): 32 s on 16 vCPUs (AMD EPYC).", "Our DFT code, r²SCAN single point with band energies (20 atoms, 96 k-points, bands at 4 k-points): 13 s on 4 vCPUs (AMD EPYC).", "Our DFT code, r²SCAN DFPT Γ-point phonons, permittivity and Born charges with their ground state (20 atoms, 48 k-points, further k-points of its own for the field's response): 26 s on 16 vCPUs (AMD EPYC).", "pydefect, finite-size charge corrections, 10 runs: 2 to 3 s each on 4 vCPUs, summing to 23 s.", "Its runs, timed or not, include those on the perfect crystal, and the semilocal search for the defect's structures."]}}